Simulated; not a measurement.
{"material": "amorphous Si₄₅Te₅₅", "family": "selector and phase-change alloys", "design": {"base": "Te", "second": "Si", "second_percent": 45, "third": null, "third_percent": 0, "fourth": null, "fourth_percent": 0}, "nominal_atomic_percent": {"Si": 45.0, "Te": 55.0}, "method": "One cell of this glass, which learned potentials quenched from the melt and DFT then relaxed. One cell's values scatter about the glass's. The melts were cooled under a load, which was chosen to bring six trial glasses near their measured densities. So fast a quench leaves more disorder than a real glass has, and the composition may really crystallise or unmix. VASP then calculated the cells in r²SCAN+rVV10 at one k-point, without spin. A cell counts as relaxed if no force is over 0.15 eV/Å. A learned potential proposes how the ions follow a strain or a field, and directions in which it slides are pinned. That can leave one cell's modulus a fifth too high. The moduli are Voigt's averages, an upper bound. Neighbours are counted within 0.4 Å of the sum of their covalent radii but not across four-membered rings, and their means are over the atoms. The mean bond length averages each kind of bond's median. The formation energy is from the elements' crystals and molecules, whose runs had their own cutoff and k-meshes, with no correction. The electrons' responses are plain r²SCAN's. The spectrum is of independent electrons on a finer mesh, with the empty bands raised by HSE06's shift. Tauc's line is fitted where α is 100,000 to 400,000 per cm. The index is at 1550 nm, from that spectrum alone. The index leaves out the defects' absorption, below the Tauc gap or under 0.25 eV in r²SCAN. A nearly gapless cell's index can be a fifth from the others'.", "check_against_measurements": {"summary": "Against measurements on chalcogenide films and glasses, this method's mean error, and its root-mean-square error in a change, were: density 3% low and 4% (32 cases, and 1 with no value); Young's modulus 14% low and 20% (32 cases); index 7% high and 11% (18 cases); dielectric constant κ 4% high and 24% (8 cases, and 2 with no value); Tauc gap 22% low and 29% (27 cases). Over amorphous materials of all sorts, they were 1% high and 2% for 50 bond lengths, and 1% high and 13% for 53 coordination numbers. Between like materials the Tauc gap did no better than predicting no change. There were too few cases to judge dielectric constant κ. No formation energy or thermal conductivity was compared.", "properties": {"density": {"bar": "met", "least_change_taken_as_resolved": "10%"}, "Young's modulus": {"bar": "missed, with an error in a change of 20%, against a bar of 13% and 44% for predicting no change", "least_change_taken_as_resolved": "22%"}, "refractive index": {"bar": "missed, with an error in a change of 11%, against a bar of 3.5% and 22% for predicting no change", "least_change_taken_as_resolved": "13%"}, "mean bond length": {"bar": "missed, with an error in a change of 2.7% among films, against a bar of 2% and 22% for predicting no change", "least_change_taken_as_resolved": "4%"}, "mean coordination number": {"bar": "missed, with an error in a change of 13% (15% among films), against a bar of 10% and 69% for predicting no change", "least_change_taken_as_resolved": "17%"}}, "failed": {"Tauc gap, between like materials": "an error in a change of 29%, against a bar of 9% and 24% for predicting no change"}}, "atoms_in_the_cell": {"Si": 45, "Te": 55}, "density_g_per_cm3": 4.209, "youngs_modulus_gpa": 26.81, "mean_coordination": 2.9, "mean_bond_length_angstrom": 2.5, "formation_energy_ev_per_atom": 0.048, "static_dielectric_constant": 12.131, "refractive_index": 3.144, "tauc_gap_ev": 1.109, "bulk_modulus_gpa": 18.491, "shear_modulus_gpa": 10.653, "electronic_dielectric_constant": 9.405, "hse06_gap_between_levels_at_gamma_ev": 0.832, "failures": [], "structure_from_the_learned_potential": {"cubic_cell_side_angstrom": 14.81, "positions_angstrom": {"Si": [[3.8, 13.335, 7.358], [10.074, 4.359, 3.548], [11.52, 0.611, 9.446], [9.983, 6.582, 4.437], [3.492, 5.855, 0.873], [10.576, 3.867, 9.555], [8.778, 14.124, 13.86], [5.778, 6.711, 5.723], [1.302, 9.354, 3.188], [1.974, 13.353, 5.779], [7.943, 14.024, 9.066], [3.043, 13.121, 9.595], [6.799, 8.972, 12.699], [3.421, 9.155, 11.052], [8.933, 2.999, 5.111], [14.289, 14.321, 13.96], [11.535, 10.082, 8.888], [14.512, 10.398, 4.601], [10.849, 6.588, 8.398], [2.635, 7.628, 4.053], [2.533, 5.482, 11.759], [7.36, 0.182, 2.292], [9.39, 12.406, 0.567], [12.985, 8.941, 5.6], [1.79, 2.062, 14.65], [6.62, 4.284, 2.376], [0.134, 13.072, 2.06], [0.487, 4.108, 0.28], [0.456, 1.273, 8.04], [8.392, 7.77, 3.118], [3.822, 6.536, 13.448], [12.075, 13.934, 13.231], [9.457, 0.815, 8.275], [12.609, 8.041, 9.081], [4.528, 3.802, 1.337], [8.152, 4.297, 6.931], [3.564, 0.001, 2.617], [9.214, 6.467, 6.701], [11.424, 13.58, 10.958], [8.197, 10.423, 1.11], [6.027, 0.428, 9.618], [2.091, 13.15, 3.419], [6.436, 6.445, 3.438], [1.272, 5.872, 1.615], [8.62, 2.908, 8.79]], "Te": [[3.685, 8.051, 6.249], [13.054, 11.978, 3.315], [6.77, 2.232, 3.946], [0.706, 3.673, 8.789], [2.845, 8.882, 13.458], [9.312, 9.069, 12.377], [2.613, 7.098, 9.814], [0.747, 14.147, 9.569], [5.792, 9.829, 10.554], [4.808, 0.849, 7.437], [3.996, 3.159, 13.715], [5.301, 11.32, 6.966], [7.777, 10.186, 3.62], [7.391, 8.198, 6.929], [12.777, 3.933, 0.594], [11.632, 11.749, 14.468], [8.892, 4.248, 1.27], [0.197, 5.307, 12.838], [9.747, 5.962, 10.583], [0.522, 12.064, 14.541], [1.255, 0.975, 5.654], [14.038, 0.533, 1.459], [6.763, 0.594, 14.664], [6.065, 10.537, 14.566], [11.109, 10.473, 6.418], [8.88, 12.985, 11.363], [1.867, 10.987, 10.296], [5.631, 13.543, 3.389], [6.329, 6.485, 13.058], [7.772, 12.542, 7.058], [4.566, 7.763, 2.245], [3.203, 10.984, 2.676], [11.879, 4.42, 7.431], [12.817, 11.579, 10.434], [12.079, 2.521, 10.988], [3.023, 3.362, 10.379], [3.204, 2.521, 3.161], [13.28, 7.885, 11.374], [9.385, 8.203, 0.778], [4.635, 14.056, 11.339], [9.557, 13.823, 2.7], [0.187, 8.169, 1.22], [5.618, 4.478, 6.851], [1.43, 5.45, 4.104], [0.741, 11.36, 6.698], [12.957, 0.583, 7.366], [12.265, 7.415, 3.757], [6.899, 2.583, 10.637], [10.603, 0.966, 14.08], [3.159, 14.699, 0.184], [9.823, 0.711, 5.759], [0.713, 1.189, 12.531], [12.356, 3.311, 3.288], [14.429, 7.837, 7.353], [9.152, 9.748, 9.611]]}}, "structure_relaxed_by_dft": {"cubic_cell_side_angstrom": 14.839, "positions_angstrom": {"Si": [[3.847, 13.389, 7.284], [9.961, 4.374, 3.64], [11.583, 0.636, 9.417], [9.981, 6.59, 4.541], [3.431, 5.914, 0.925], [10.671, 3.864, 9.643], [8.736, 13.86, 13.778], [5.742, 6.742, 5.857], [1.325, 9.451, 3.175], [2.014, 13.413, 5.731], [8.049, 14.052, 8.997], [3.106, 13.104, 9.515], [6.79, 8.91, 12.682], [3.439, 9.165, 11.07], [8.696, 3.12, 5.218], [14.274, 14.426, 13.95], [11.633, 10.11, 8.906], [14.556, 10.429, 4.581], [10.871, 6.689, 8.548], [2.599, 7.717, 4.095], [2.448, 5.515, 11.838], [7.486, 0.385, 2.031], [9.518, 12.201, 0.428], [13.045, 8.936, 5.592], [1.816, 2.1, 14.809], [6.518, 4.317, 2.541], [0.147, 13.109, 2.071], [0.422, 4.135, 0.305], [0.498, 1.27, 8.104], [8.338, 7.727, 3.243], [3.78, 6.508, 13.513], [12.09, 13.937, 13.178], [9.53, 0.852, 8.234], [12.704, 8.079, 9.141], [4.492, 3.883, 1.374], [8.181, 4.412, 7.131], [3.661, 0.02, 2.547], [9.272, 6.535, 6.824], [11.505, 13.608, 10.887], [8.31, 10.252, 1.018], [6.106, 0.361, 9.599], [2.132, 13.264, 3.38], [6.342, 6.46, 3.544], [1.197, 5.925, 1.636], [8.707, 2.922, 8.887]], "Te": [[3.67, 8.162, 6.284], [13.081, 11.93, 3.232], [6.414, 2.551, 4.306], [0.763, 3.678, 8.875], [2.821, 8.885, 13.472], [9.317, 9.179, 12.341], [2.67, 7.083, 9.865], [0.821, 14.183, 9.645], [5.813, 9.788, 10.53], [4.833, 0.88, 7.471], [4.034, 3.176, 13.816], [5.393, 11.387, 6.979], [7.925, 10.21, 3.54], [7.458, 8.312, 6.808], [12.728, 3.879, 0.646], [11.815, 11.699, 14.371], [8.768, 4.168, 1.386], [0.065, 5.325, 12.867], [9.852, 5.933, 10.751], [0.582, 12.212, 14.546], [1.322, 1.024, 5.723], [13.981, 0.507, 1.466], [6.571, 0.013, 14.377], [6.104, 10.44, 14.591], [11.155, 10.441, 6.439], [9.022, 12.903, 11.177], [1.92, 10.95, 10.161], [5.721, 13.745, 3.357], [6.269, 6.408, 13.044], [7.854, 12.615, 6.952], [4.541, 7.813, 2.296], [3.236, 11.095, 2.656], [11.909, 4.529, 7.514], [12.94, 11.63, 10.378], [12.184, 2.484, 11.034], [3.062, 3.42, 10.454], [3.093, 2.517, 3.043], [13.486, 7.991, 11.429], [9.206, 7.865, 0.841], [4.749, 13.904, 11.276], [9.519, 13.562, 2.53], [0.164, 8.237, 1.236], [5.695, 4.809, 7.465], [1.35, 5.559, 4.139], [0.674, 11.497, 6.67], [13.005, 0.748, 7.333], [12.208, 7.467, 3.735], [6.981, 2.489, 10.689], [10.45, 0.815, 13.985], [3.242, 14.719, 0.112], [9.826, 0.902, 5.705], [0.68, 1.341, 12.634], [12.236, 3.259, 3.347], [14.467, 7.833, 7.356], [9.251, 9.543, 9.555]]}}, "run_times": ["melt and quench on a learned NEP in LAMMPS, and an anneal on PET-MAD-S 1.6, 6 runs (100 atoms): 1,010 to 1,794 s each on 4 vCPUs (AMD EPYC).", "r²SCAN+rVV10 relaxation in VASP, 6 runs (100 atoms): 280 to 1,405 s each on 16 vCPUs (AMD EPYC, Intel Xeon).", "r²SCAN response to a field in VASP, 4 runs (100 atoms): 1,554 to 2,436 s each on 16 vCPUs (AMD EPYC).", "r²SCAN+rVV10 force constants in VASP, 4 runs (100 atoms): 499 to 874 s each on 16 vCPUs (AMD EPYC, Intel Xeon).", "r²SCAN+rVV10 elastic constants in VASP, 6 runs (100 atoms): 802 to 1,145 s each on 16 vCPUs (AMD EPYC, Intel Xeon).", "HSE06 levels in VASP, 4 runs (100 atoms): 128 to 228 s each on 16 vCPUs (AMD EPYC).", "r²SCAN optical spectrum in VASP, 4 runs (100 atoms): 357 to 575 s each on 16 vCPUs (AMD EPYC, Intel Xeon)."]}